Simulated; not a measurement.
{"formula": "SrAl2", "space_group": "P4/nmm", "property": "plasma frequency and Fermi velocity", "method": {"name": "r²SCAN", "program": "The DFT code and BoltzTraP2 26.3.1", "known_error": "In our tests on 28 metals, its plasma frequencies missed the measured ones by 13% in the median and were mostly too high, most of all in the magnets Fe and FeSn, at 1.7 and 2.6 times the measured."}, "notes": ["The sums over the Fermi surface are at 300 K, without spin–orbit coupling. The plasma frequency is Drude's, unscreened. All electrons are taken to have one mean free path λ, which isn't calculated. Correlations that make electrons heavier are left out."], "caution": "Some of these results are doubtful; see the notes after them.", "values": {"plasma_frequency_eV": 2.2, "rms_fermi_velocity_1e5_m_per_s": 5.11, "resistivity_times_mean_free_path_1e-16_ohm_m2": 58.9, "lowest_plasma_frequency_eV": 0.82, "highest_plasma_frequency_eV": 2.63, "resistivity_times_mean_free_path_along_best_axis_1e-16_ohm_m2": 42.8, "resistivity_times_mean_free_path_along_worst_axis_1e-16_ohm_m2": 237}, "structure": {"origin_choice": 2, "cell": {"a": 4.474, "c": 7.87}, "sites": [["Sr", "2c", 0.25, 0.25, 0.3246], ["Al", "2a", 0.75, 0.25, 0], ["Al", "2c", 0.25, 0.25, 0.7973]], "relaxed_in": "r²SCAN", "starting_structure": "a calculated one from the Alexandria database"}, "ground_state": {"method": "r²SCAN", "program": "dft", "energy_above_hull_meV_per_atom": 17, "magnetic_order": "none"}, "notes_on_the_results": {"notes": ["The plasma frequency is 2.63 eV in the ab plane and 0.82 along c, with a root mean square of 2.20. On their own k-mesh, these sums have 0.19 states per eV and atom at the Fermi level.", "The resistivity times λ is 42.8 × 10⁻¹⁶ Ω m² in the ab plane and 237 along c, with a harmonic mean of 58.9.", "A check of the slopes at some points suggests that the interpolation makes the plasma frequency about 6% too low.", "The remaining notes are on the crystal's structure and ground state.", "The crystal lies 17 meV per atom above another structure of this formula, one from the Materials Project in space group Imma."]}, "run_times": {"this_property": ["r²SCAN single point with band energies, 2 runs (6 atoms, 294 k-points): 9 s (bands at 60 k-points) and 10 s (bands at 135 k-points) on 4 vCPUs (Intel Xeon).", "r²SCAN single point with band energies, 16 runs (6 atoms, 294 k-points): from 5 s (bands at 324 k-points) to 36 s (bands at 3,060 k-points) on 16 vCPUs, summing to 4.3 min.", "BoltzTraP2, band interpolation and Boltzmann transport, 5 runs (6 atoms, 4 bands): from 3 s (60 irreducible k-points) to 36 s (2,040 irreducible k-points) on 4 vCPUs (AMD EPYC), summing to 56 s.", "BoltzTraP2, band interpolation and Boltzmann transport, 2 runs (6 atoms, 4 bands): 3.2 min (5,544 irreducible k-points) and 34 min (15,300 irreducible k-points) on 32 vCPUs (AMD EPYC).", "Together these used 21 vCPU-hours."]}}